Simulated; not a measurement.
{"formula": "La3Rh2PdSn3", "space_group": "P-62m", "property": "plasma frequency and Fermi velocity", "method": {"name": "r²SCAN", "program": "The DFT code and BoltzTraP2 26.3.1", "known_error": "In our tests on 28 metals, its plasma frequencies missed the measured ones by 13% in the median and were mostly too high, most of all in the magnets Fe and FeSn, at 1.7 and 2.6 times the measured."}, "notes": ["BoltzTraP2 interpolated the bands from 528 irreducible k-points. The sums over the Fermi surface are at 300 K, without spin–orbit coupling. The plasma frequency is Drude's, unscreened. All electrons are taken to have one mean free path λ, which isn't calculated. Correlations that make electrons heavier are left out."], "structure": {"cell": {"a": 7.576, "c": 4.218}, "sites": [["La", "3f", 0.4192, 0, 0], ["Rh", "2d", "1/3", "2/3", 0.5], ["Pd", "1a", 0, 0, 0], ["Sn", "3g", 0.751, 0, 0.5]], "relaxed_in": "r²SCAN", "starting_structure": "a calculated one from the Open Quantum Materials Database"}, "values": {"plasma_frequency_eV": 2.95, "rms_fermi_velocity_1e5_m_per_s": 3.97, "resistivity_times_mean_free_path_1e-16_ohm_m2": 24.3, "lowest_plasma_frequency_eV": 2.41, "highest_plasma_frequency_eV": 3.82, "resistivity_times_mean_free_path_along_best_axis_1e-16_ohm_m2": 15.3, "resistivity_times_mean_free_path_along_worst_axis_1e-16_ohm_m2": 34.4}, "ground_state": {"method": "r²SCAN", "program": "dft", "energy_above_hull_meV_per_atom": 20, "magnetic_order": "none"}, "notes_on_the_results": {"notes": ["The plasma frequency is 2.41 eV in the ab plane and 3.82 along c, with a root mean square of 2.95. On their own k-mesh, these sums have 0.49 states per eV and atom at the Fermi level.", "The resistivity times λ is 34.4 × 10⁻¹⁶ Ω m² in the ab plane and 15.3 along c, with a harmonic mean of 24.3."]}, "run_times": {"this_property": ["r²SCAN single point with band energies (9 atoms, 270 k-points, bands at 42 k-points): 27 s on 4 vCPUs (AMD EPYC).", "r²SCAN single point with band energies, 6 runs (9 atoms, 270 k-points): from 15 s (bands at 108 k-points) to 37 s (bands at 528 k-points) on 16 vCPUs (AMD EPYC), summing to 2.7 min.", "BoltzTraP2, band interpolation and Boltzmann transport, 4 runs (9 atoms, 6 bands): from 5 s (42 irreducible k-points) to 6 s (528 irreducible k-points) on 4 vCPUs (AMD EPYC), summing to 21 s.", "Together these used 47 vCPU-minutes."]}}